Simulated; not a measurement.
{"property": "hyperfine couplings of a paramagnetic defect, as ESR and ENDOR would see them", "host": "orthorhombic Si₂N₂O", "formula": "Si2N2O", "defect": "Al on a site of Si next to N on a site of O", "symbol": "Al_Si–N_O", "charge": 0, "spin_S": "1", "method": "Every coupling is calculated by DFT, and not measured, in the plane-wave PAW program VASP 6.6.1 (a patched build), with the tensors as in Szász, Hornos, Marsman and Gali (Phys. Rev. B 88, 075202). Each is under its method's name: the screened hybrid HSE06; DD-PBE0, an unscreened hybrid with a share of 1/ε∞ = 0.311 of exact exchange (with ε∞ from r²SCAN in our DFT code); the meta-GGA r²SCAN; or the GGA PBEsol. With less exact exchange a trapped carrier tends to spread further. The cell has 160 sites, on r²SCAN's lattice from our DFT code, with the Γ point alone, a cutoff of 400 eV and the PAW files Al_GW, N, O and Si_GW. The starting structure and the spin came from an earlier search over sites, shapes and spins, in r²SCAN and HSE06 in our DFT code. HSE06 relaxed it at that spin, aiming at forces under 0.05 eV/Å. Each method was then made self-consistent at that one structure and spin, from HSE06's orbitals. The contact term includes VASP's perturbative term for the core's polarisation at N and O, which VASP finds with a GGA's potential in every method. It leaves out the frozen core's polarisation at Al and Si. The calculation is scalar-relativistic, with no spin–orbit coupling, and so has no g shift and no orbital term. It has no vibrations either. Nuclear spins, moments and abundances are from EasySpin's table, after Stone (IAEA INDC(NDS)-0658 and 0650).", "lab_check": "For nuclei other than transition-metal guests' own, the method passed its check against 73 measured couplings of 45 centres: HSE06's median error in a coupling's size was 7%, with 65 within 30%. DD-PBE0's was 7%, r²SCAN's 10% and PBEsol's 19%. HSE06's median error in 16 measured quadrupole couplings' sizes was 8%, and 58 of 71 centres had the point group of their source's model. Signs weren't checked, and many of the measured values were read from abstracts or from others' tables. Another 8 measured centres have no finished calculation.", "known_error": "In tests in HSE06 on a few centres, the largest coupling of the atom with the most spin changed by up to 7% in a cell twice as large (5 centres, in SiC, AlN, Si₃N₄ and HfO₂), by up to 3% with a higher cutoff and finer grids (9 centres), and by under 1% when relaxed further (10). In the first two of those tests, weaker couplings changed by up to 11% and 6%. All of those were at the Γ point. For five more centres in smaller cells of InGaZnO₄, In₂O₃ and ZnO, three of them at a mean-value point, the higher cutoff and finer grids changed none by over 4%. In narrower gaps the spin reaches further, and the errors are larger: for Se⁺ in Si, in PBEsol, 512 sites on a mesh changed the nearest Si's coupling by about 20%, and a weaker one by over a factor of two. Each PAW file was tested on a few small radicals or free ions, against all-electron X2C in PySCF in the same functional, with the coupling's operator by our own code. Each isotope below has VASP's error in a for the worst test with s-like spin, and for the worst with pure p or d spin, whose a comes from polarisation alone, where there was such a test. Those errors are percentages of the all-electron HSE06 value, and a positive one lies on the side away from zero. With p or d spin, much of r²SCAN's and PBEsol's difference from HSE06 in a is this error in the core's treatment, so b and the atoms' spins compare the functionals more fairly. The field gradients weren't tested in that way. Quadrupole couplings of B, Zn, Ga, Ge and In may be somewhat off. Searching 61 defects again, with three times the random moves, found a lower state at 7 of their 183 stable charges (4%).", "definitions": "Couplings are for H = S·A·I, with the state's whole spin S, and include the sign of the isotope's magnetic moment. The isotropic part a is the contact term. The axial part b is half of the dipolar principal value of largest size, so an axial tensor has a + 2b along its axis and a − b across it. At g = 2, 28.0 MHz splits a line by 1 mT. Vzz is the electric field gradient's principal value of largest size, and η is |Vxx − Vyy|/|Vzz|. In the methods other than HSE06, b and Vzz are from the principal values whose axes lie nearest to HSE06's. An atom's spin is the net spin, in electrons, of all the space that is nearer to it than to any other atom, so a vacancy's is shared among its neighbours. The parts by angular momentum are those within its PAW sphere, which misses much of a diffuse orbital and can take in some of a neighbour's. Places are in Å from the defect's middle. They and the axes are in the Cartesian frame of the primitive cell below. A small v is a vacancy.", "notes": ["The quadrupole coupling of Al may be somewhat too small, through its PAW file."], "structure_in_HSE06": {"in_words": "One N lies on a 2-fold site of O, with 1 Si at 1.75 Å and 1 Al at 1.88 Å. One Al lies on a 4-fold site of Si, with 4 N at 1.78 to 1.88 Å. Those two atoms are 1.88 Å apart.", "atoms_as_element_x_y_z_spin": ["N 0.92 0.15 0.10 1.67", "Al -0.92 -0.15 -0.10 0.00", "Si 2.63 -0.18 -0.10 -0.01", "N -1.80 1.17 0.72 0.02", "N -1.13 -0.31 -1.88 0.05", "N -1.12 -1.75 0.69 0.05"]}, "spin_on_all_atoms_by_element": {"HSE06": {"Al": -0.01, "N": 1.98, "O": 0.02, "Si": 0.01}, "DD-PBE0": {"Al": -0.01, "N": 1.99, "O": 0.01, "Si": 0.01}, "r²SCAN": {"Al": -0.01, "N": 1.98, "O": 0.03, "Si": 0.0}, "PBEsol": {"Al": 0.0, "N": 1.93, "O": 0.04, "Si": 0.03}}, "isotopes": {"¹⁴N": {"I": "1", "γ/2π_MHz/T": 3.078, "Q_barn": 0.02044, "natural_abundance_percent": 99.632, "tests_on_radicals": {"with s-like spin": {"all_electron_a_in_HSE06_MHz": 127, "VASP's_error_percent": {"HSE06": 2, "r²SCAN": 13, "PBEsol": 5}}, "with pure p spin": {"all_electron_a_in_HSE06_MHz": 26.2, "VASP's_error_percent": {"HSE06": 6, "r²SCAN": 67, "PBEsol": 22}}, "VASP's_error_in_b_in_HSE06_percent": 3}}, "²⁷Al": {"I": "5/2", "γ/2π_MHz/T": 11.103, "Q_barn": 0.1466, "natural_abundance_percent": 100.0, "tests_on_radicals": {"with s-like spin": {"all_electron_a_in_HSE06_MHz": 640, "VASP's_error_percent": {"HSE06": -1, "r²SCAN": -5, "PBEsol": 0}}, "with pure p spin": {"all_electron_a_in_HSE06_MHz": -118, "VASP's_error_percent": {"HSE06": 4, "r²SCAN": 11, "PBEsol": -4}}, "VASP's_error_in_b_in_HSE06_percent": 0}}, "²⁹Si": {"I": "1/2", "γ/2π_MHz/T": -8.465, "natural_abundance_percent": 4.6832, "tests_on_radicals": {"with s-like spin": {"all_electron_a_in_HSE06_MHz": -416, "VASP's_error_percent": {"HSE06": 1, "r²SCAN": -5, "PBEsol": 2}}, "with pure p spin": {"all_electron_a_in_HSE06_MHz": -145, "VASP's_error_percent": {"HSE06": 3, "r²SCAN": -15, "PBEsol": 8}}, "VASP's_error_in_b_in_HSE06_percent": -1}}, "¹⁷O": {"I": "5/2", "γ/2π_MHz/T": -5.774, "Q_barn": -0.0256, "natural_abundance_percent": 0.038, "tests_on_radicals": {"with s-like spin": {"all_electron_a_in_HSE06_MHz": -275, "VASP's_error_percent": {"HSE06": 3, "r²SCAN": 15, "PBEsol": 6}}, "with pure p spin": {"all_electron_a_in_HSE06_MHz": -58.8, "VASP's_error_percent": {"HSE06": 5, "r²SCAN": 69, "PBEsol": 19}}, "VASP's_error_in_b_in_HSE06_percent": 2}}}, "about_the_shells": "No symmetry was imposed on the runs. The approximate point group has those of the crystal's operations that keep the nearby atoms within 0.07 Å (0.2 Å in a flexible network, if its bonds match), and the main spins and their couplings within 15%, in HSE06 or on a mesh if one was run. Spins and tensors are averaged over it, since the supercell and its k-point often have less symmetry than the defect. Where they split like nuclei by more than that, the group found is too low. A shell is the nuclei of one element that lie about as far from the defect's middle and whose principal values match within about 5% of the largest, by symmetry or by chance. Its values are their mean, and its place, neighbours and axis are those of one of them. Only the defect's own atoms, those with the most spin and the most strongly coupled are given, and none that lies nearly as close to the defect's image in the next cell. The values are for one frozen structure, whose spin can be gathered on fewer atoms than ESR finds. A real centre that hops or tunnels between like distortions shows their average, and one on another of the host's sites may differ.", "approximate_point_group": "C1", "shells": [{"nucleus": "¹⁴N", "count": 1, "role": "the defect's own and the one with the most spin in HSE06", "place_Å": "0.92 0.15 0.10", "neighbours": "1 Si at 1.75 Å and 1 Al at 1.88 Å", "spin_on_each_atom": {"HSE06": 1.672, "DD-PBE0": 1.713, "r²SCAN": 1.578, "PBEsol": 1.435}, "spin_in_its_sphere_in_HSE06": {"s": 0.035, "p": 1.083}, "isotropic_a_MHz": {"HSE06": 19.6, "DD-PBE0": 21.1, "r²SCAN": 41.3, "PBEsol": 14.2}, "core's_part_of_a_in_HSE06_MHz": -40.4, "axial_b_MHz": {"HSE06": -20.6, "DD-PBE0": -21.0, "r²SCAN": -19.5, "PBEsol": -17.1}, "principal_values_in_HSE06_MHz": [40.8, 39.6, -21.5], "axis_of_b_in_HSE06": "1.00 -0.07 -0.03", "quadrupole_coupling_eQVzz/h_MHz": {"HSE06": -5.15, "DD-PBE0": -5.34, "r²SCAN": -4.77, "PBEsol": -4.05}, "η_in_HSE06": 0.06}, {"nucleus": "²⁷Al", "count": 1, "role": "the defect's own", "place_Å": "-0.92 -0.15 -0.10", "from_the_nearest_atom_with_the_most_spin_Å": 1.88, "neighbours": "4 N at 1.78 to 1.88 Å", "spin_on_each_atom": {"HSE06": -0.005, "DD-PBE0": -0.005, "r²SCAN": -0.01, "PBEsol": -0.002}, "spin_in_its_sphere_in_HSE06": {"s": -0.005, "p": -0.01, "d": 0.003}, "isotropic_a_MHz": {"HSE06": -19.9, "DD-PBE0": -20.3, "r²SCAN": -22.1, "PBEsol": -17.8}, "axial_b_MHz": {"HSE06": 1.14, "DD-PBE0": 1.15, "r²SCAN": 0.81, "PBEsol": 0.95}, "principal_values_in_HSE06_MHz": [-21.1, -21.0, -17.6], "axis_of_b_in_HSE06": "1.00 0.02 0.09", "quadrupole_coupling_eQVzz/h_MHz": {"HSE06": 11.6, "DD-PBE0": 11.9, "r²SCAN": 10.3, "PBEsol": 9.58}, "η_in_HSE06": 0.4}, {"nucleus": "²⁹Si", "count": 1, "place_Å": "2.63 -0.18 -0.10", "from_the_nearest_atom_with_the_most_spin_Å": 1.75, "neighbours": "4 N at 1.69 to 1.75 Å", "spin_on_each_atom": {"HSE06": -0.005, "DD-PBE0": -0.005, "r²SCAN": -0.011, "PBEsol": 0.001}, "spin_in_its_sphere_in_HSE06": {"s": -0.006, "p": -0.017, "d": 0.006}, "isotropic_a_MHz": {"HSE06": 24.9, "DD-PBE0": 25.8, "r²SCAN": 26.6, "PBEsol": 22.2}, "axial_b_MHz": {"HSE06": -0.51, "DD-PBE0": -0.51, "r²SCAN": -0.26, "PBEsol": -0.4}, "principal_values_in_HSE06_MHz": [25.5, 25.4, 23.9], "axis_of_b_in_HSE06": "0.99 0.05 -0.12"}, {"nucleus": "¹⁴N", "count": 1, "place_Å": "2.86 -0.33 -1.77", "from_the_nearest_atom_with_the_most_spin_Å": 2.73, "neighbours": "3 Si at 1.70 to 1.74 Å", "spin_on_each_atom": {"HSE06": 0.063, "DD-PBE0": 0.057, "r²SCAN": 0.075, "PBEsol": 0.085}, "spin_in_its_sphere_in_HSE06": {"s": 0.003, "p": 0.047}, "isotropic_a_MHz": {"HSE06": 3.51, "DD-PBE0": 3.55, "r²SCAN": 4.32, "PBEsol": 3.26}, "core's_part_of_a_in_HSE06_MHz": -1.73, "axial_b_MHz": {"HSE06": 1.92, "DD-PBE0": 1.79, "r²SCAN": 2.24, "PBEsol": 2.32}, "principal_values_in_HSE06_MHz": [7.36, 1.61, 1.57], "axis_of_b_in_HSE06": "0.89 -0.32 -0.34", "quadrupole_coupling_eQVzz/h_MHz": {"HSE06": -1.9, "DD-PBE0": -1.96, "r²SCAN": -1.71, "PBEsol": -1.6}, "η_in_HSE06": 0.02}, {"nucleus": "¹⁴N", "count": 1, "place_Å": "2.84 -1.68 0.68", "from_the_nearest_atom_with_the_most_spin_Å": 2.71, "neighbours": "3 Si at 1.70 to 1.73 Å", "spin_on_each_atom": {"HSE06": 0.055, "DD-PBE0": 0.051, "r²SCAN": 0.065, "PBEsol": 0.074}, "spin_in_its_sphere_in_HSE06": {"s": 0.003, "p": 0.041}, "isotropic_a_MHz": {"HSE06": 3.35, "DD-PBE0": 3.41, "r²SCAN": 3.99, "PBEsol": 3.0}, "core's_part_of_a_in_HSE06_MHz": -1.51, "axial_b_MHz": {"HSE06": 1.62, "DD-PBE0": 1.52, "r²SCAN": 1.85, "PBEsol": 1.94}, "principal_values_in_HSE06_MHz": [6.58, 1.85, 1.61], "axis_of_b_in_HSE06": "0.92 -0.26 0.31", "quadrupole_coupling_eQVzz/h_MHz": {"HSE06": -1.93, "DD-PBE0": -1.98, "r²SCAN": -1.76, "PBEsol": -1.64}, "η_in_HSE06": 0.08}, {"nucleus": "¹⁴N", "count": 2, "place_Å": "-1.13 -0.31 -1.88", "from_the_nearest_atom_with_the_most_spin_Å": 2.89, "neighbours": "2 Si at 1.69 Å and 1 Al at 1.79 Å", "spin_on_each_atom": {"HSE06": 0.051, "DD-PBE0": 0.044, "r²SCAN": 0.068, "PBEsol": 0.085}, "spin_in_its_sphere_in_HSE06": {"s": 0.003, "p": 0.037}, "isotropic_a_MHz": {"HSE06": 3.4, "DD-PBE0": 3.33, "r²SCAN": 4.36, "PBEsol": 3.5}, "core's_part_of_a_in_HSE06_MHz": -1.34, "axial_b_MHz": {"HSE06": 1.5, "DD-PBE0": 1.34, "r²SCAN": 1.92, "PBEsol": 2.17}, "principal_values_in_HSE06_MHz": [6.4, 1.95, 1.84], "axis_of_b_in_HSE06": "0.88 0.32 0.36", "quadrupole_coupling_eQVzz/h_MHz": {"HSE06": -1.31, "DD-PBE0": -1.35, "r²SCAN": -1.12, "PBEsol": -1.04}, "η_in_HSE06": 0.97}, {"nucleus": "¹⁴N", "count": 1, "place_Å": "3.43 1.10 0.67", "from_the_nearest_atom_with_the_most_spin_Å": 2.74, "neighbours": "3 Si at 1.69 to 1.74 Å", "spin_on_each_atom": {"HSE06": 0.046, "DD-PBE0": 0.041, "r²SCAN": 0.056, "PBEsol": 0.063}, "spin_in_its_sphere_in_HSE06": {"s": 0.001, "p": 0.035}, "isotropic_a_MHz": {"HSE06": 0.9, "DD-PBE0": 0.98, "r²SCAN": 1.33, "PBEsol": 0.41}, "core's_part_of_a_in_HSE06_MHz": -1.33, "axial_b_MHz": {"HSE06": 1.45, "DD-PBE0": 1.35, "r²SCAN": 1.72, "PBEsol": 1.75}, "principal_values_in_HSE06_MHz": [3.8, -0.57, -0.55], "axis_of_b_in_HSE06": "1.00 -0.07 -0.01", "quadrupole_coupling_eQVzz/h_MHz": {"HSE06": -1.84, "DD-PBE0": -1.89, "r²SCAN": -1.66, "PBEsol": -1.6}, "η_in_HSE06": 0.03}, {"nucleus": "¹⁷O", "count": 1, "place_Å": "5.28 -2.60 0.14", "from_the_nearest_atom_with_the_most_spin_Å": 5.16, "neighbours": "2 Si at 1.62 to 1.63 Å", "spin_on_each_atom": {"HSE06": 0.002, "DD-PBE0": 0.002, "r²SCAN": 0.003, "PBEsol": 0.005}, "spin_in_its_sphere_in_HSE06": {"p": 0.002}, "isotropic_a_MHz": {"HSE06": -1.23, "DD-PBE0": -1.11, "r²SCAN": -1.66, "PBEsol": -1.88}, "core's_part_of_a_in_HSE06_MHz": 0.14, "axial_b_MHz": {"HSE06": -0.25, "DD-PBE0": -0.23, "r²SCAN": -0.33, "PBEsol": -0.4}, "principal_values_in_HSE06_MHz": [-1.74, -1.01, -0.95], "axis_of_b_in_HSE06": "0.77 -0.49 -0.41", "quadrupole_coupling_eQVzz/h_MHz": {"HSE06": -5.29, "DD-PBE0": -5.32, "r²SCAN": -5.03, "PBEsol": -4.97}, "η_in_HSE06": 0.05}], "zero_field_splitting": {"about": "It's for H = D(Sz² − S(S+1)/3) + E(Sx² − Sy²), and has only the electrons' magnetic dipole interaction, in one spin-polarised determinant. That leaves out spin–orbit coupling, which matters beside heavier atoms, or where two spins share one atom or a diatomic. It isn't corrected for spin contamination, which can change it by tens of per cent. A D or an E under about 150 MHz can be wholly the supercell's, and where E is near D/3, D's sign means little. Unless symmetry makes it zero, a small E beside a large D is rough, and is given only as a bound. It missed its check against 8 measured centres in diamond, SiC and h-BN: HSE06's median error in D's size was 42%, with 6 too large, and PBEsol's was 23%.", "D_MHz": {"HSE06": 43645, "DD-PBE0": 45968, "r²SCAN": 40506, "PBEsol": 30364}, "size_of_E_MHz": {"HSE06": "under 490", "DD-PBE0": "under 500", "r²SCAN": "under 580", "PBEsol": "under 440"}, "axis_in_HSE06": "1.00 -0.07 -0.03"}, "agreement_between_methods": {"about": "Each is against HSE06. The overlap is 1 − Σ|s − s′|/Σ(|s| + |s′|) over all atoms, and is 1 where their spins are the same. The counts and the mean are over the shells above that have a principal value of 5 MHz or more in HSE06, and the mean is of the changes' sizes, in the principal value whose axis lies nearest to that of HSE06's largest.", "DD-PBE0": {"overlap_of_the_atoms'_spins": 0.98, "shells_with_the_same_sign_of_a": "6 of 6", "same_strongest_shell": true, "mean_change_in_the_largest_principal_value_percent": 4}, "r²SCAN": {"overlap_of_the_atoms'_spins": 0.95, "shells_with_the_same_sign_of_a": "6 of 6", "same_strongest_shell": true, "mean_change_in_the_largest_principal_value_percent": 22}, "PBEsol": {"overlap_of_the_atoms'_spins": 0.88, "shells_with_the_same_sign_of_a": "6 of 6", "same_strongest_shell": true, "mean_change_in_the_largest_principal_value_percent": 13}}, "host_crystal": {"space_group": "Cmc2_1", "primitive_cell_Å": ["0.0000 0.0000 4.8559", "4.4423 2.7505 0.0000", "-4.4423 2.7505 0.0000"], "supercell_matrix": [[-2, 2, 1], [-2, -2, -1], [0, -2, 1]], "nearest_image_Å": 13.5}, "run_times": ["a rough start in PBEsol or PBEsol+U, an HSE06 relaxation, and the couplings in HSE06 and then in the three other methods, in VASP (160 atoms): 4,467 s on 16 vCPUs (AMD EPYC)."]}